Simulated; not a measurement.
{"material": "C2/c Pd₅B₂(11-1) on I4/mcm V₅Si₃(101)", "family": "joints between two conductors", "design": {"substrate": "V5Si3", "film": "Pd5B2", "fit": 1}, "method": "One abrupt interface between two stoichiometric slabs in vacuum, at 0 K, with the film strained to the substrate. Indices are on the axes of each space group's standard setting. Each crystal was relaxed beforehand in r²SCAN+rVV10 in VASP. The learned potential PET-MAD ranked its faces and endings, and with D3 chose the arrangement, and but for magnetic metals and some other magnets set the film's thinning and inner displacements and each slab's far face, which DFT holds as they are. r²SCAN+rVV10 in our DFT code (PAW, 480 eV, dipole correction) relaxed up to 6 Å on each side of the interface, and the same atoms of each slab alone, for up to three pairs of endings. The values are those of the pair with the highest work of separation less the cost of its two cuts, which is the potential's less what the bare slabs gain in DFT.", "check_against_measurements": {"summary": "The works were compared with published values for 30 pairs. The 6 pairs of solid elements, whose values rest on estimated surface energies, were 0.27 J/m² off (root mean square), but the 24 of a metal on a carbide, nitride or boride, mostly measured as liquid drops and then raised by 28% (the median by which the solid metals' calculated surface energies exceed their liquids' measured surface tensions), were 1.3 J/m² too high on average, and their differences hardly beat predicting none (1.15 against 1.26 J/m²). The work functions of 41 faces, nearly all of elements, were 0.31 eV off, and 0.11 eV too low on average. Works between other compounds, and the distance, are unchecked. About a fifth of the library was added after this comparison: most of its magnets, ordered alloys and semimetals, every crystal of over 24 atoms, and those with Pr, Nd or a noble gas.", "properties": {"work of separation": {"bar": "missed, with an error in a change of 1.18 J/m², against a bar of 0.45 and 1.44 for predicting no change", "least_change_taken_as_resolved": "1.45 J/m²"}, "contact potential": {"bar": "missed, with an error in a change of 0.41 eV, against a bar of 0.30 and 0.82 for predicting no change", "least_change_taken_as_resolved": "0.45 eV"}}}, "warnings": ["Nothing tests how far the two crystals would react in time, or whether this interface could be grown. Other faces, endings or oxygen contents can give very different values."], "caution": "Some of these results are doubtful; see the notes after them.", "substrate": {"formula": "V5Si3", "space_group": "I4/mcm", "lattice_lengths_A": [9.34, 9.34, 4.69], "face": "(101)", "cells_in_the_ending": 1, "outer_planes_before_relaxing": "V, V at 0.6 Å, VSi at 1.1 Å, V₂Si at 1.4 Å", "on_the_relaxed_bare_face": "each element's outermost atom lies at a depth of 0.0 Å for V and 0.6 Å for Si", "bare_work_function_eV": 3.84}, "film": {"formula": "Pd5B2", "space_group": "C2/c", "lattice_lengths_A": [12.818, 4.963, 5.477], "face": "(11-1)", "cells_in_the_ending": 1, "outer_planes_before_relaxing": "Pd, Pd₂B at 0.5 Å, PdB at 0.9 Å, Pd₂ at 1.5 Å", "on_the_relaxed_bare_face": "each element's outermost atom lies at a depth of 0.0 Å for Pd and 0.6 Å for B", "note": "The lattice lengths are the unstrained crystal's, and the bare levels the strained film's.", "bare_work_function_eV": 4.83}, "fit": "2 cells of Pd₅B₂(11-1) on 2 of V₅Si₃(101), with [1-10] along [1-1-1], in 97.6 Å² and 208 atoms; the film is strained by +3.0% and −1.2% in the plane and −0.7% along its normal", "values": {"work_of_separation_J_per_m2": 3.85, "shortest_distance_across_A": 2.13, "contact_potential_eV": 0.99}, "standard_errors": {"work_of_separation_J_per_m2": 0.17, "contact_potential_eV": 0.26}, "definitions": {"work_of_separation_J_per_m2": "The energy to part the interface into two relaxed slabs, with the film still strained.", "shortest_distance_across_A": "The shortest distance between an atom of the substrate and one of the film.", "contact_potential_eV": "The film's work function less the substrate's, on the bare faces that join.", "standard_errors": "Rough allowances for tied endings, a field in a slab, charge in r²SCAN's bands or a semimetal's gap on the k-mesh. They aren't statistical, and leave out the method's own error."}, "search": ["the learned potential PET-MAD, with D3's dispersion, relaxed 48 placings of 3 pairs of endings, and has a work of separation of 4.01 J/m² for this one", "V₅Si₃ ends, before relaxing and in one cell of its face, in V, V at 0.6 Å, VSi at 1.1 Å, V₂Si at 1.4 Å", "Pd₅B₂ ends, before relaxing and in one cell of its face, in Pd, Pd₂B at 0.5 Å, PdB at 0.9 Å, Pd₂ at 1.5 Å"], "other_endings": ["in the same DFT with V₅Si₃ ending in V, VSi at 0.5 Å, V₂Si at 0.8 Å, Si at 1.1 Å, which ranks 0.17 J/m² behind: contact potential +0.48 eV and work of separation 3.51 J/m², with a bare work function of 4.35 eV for V₅Si₃ and B–Si nearest across (its joined cell's furthest atom, of B, moved 1.19 Å; less sure, for the start of a reaction or of mixing)", "in the same DFT with V₅Si₃ ending in VSi, V₂Si at 0.4 Å, Si at 0.7 Å, V at 1.1 Å, which ranks 0.35 J/m² behind: contact potential +0.53 eV and work of separation 3.51 J/m², with a bare work function of 4.30 eV for V₅Si₃ and B–V nearest across (its joined cell's furthest atom, of Pd, moved 1.42 Å; less sure, for a rearranged joined cell)", "another pair of endings ties with the first, in this ranking or in the potential's alone, so its values could have come first"], "bonding": "shortest distance across 2.13 Å (B–Si, the film's atom first); contacts within 1.17 times their covalent radii and 0.7 Å of both atoms' shortest: B–Si 2.0 per nm² at 2.13–2.26 Å, B–V 8.2 per nm² at 2.19–2.37 Å, Pd–Si 8.2 per nm² at 2.31–2.77 Å, Pd–V 28.7 per nm² at 2.42–3.08 Å", "structure": {"cell_A": [[7.008, 0.0, 0.0], [1.57, 13.929, 0.0], [0.0, 0.0, 40.32]], "symbols": "Si V V Si V Si V V Si V V Si V Si V V Si V V Si V Si V V Si V V Si V Si V V Si V V Si V Si V V Si V V Si V Si V V Si V V Si V Si V V Si V V Si V Si V V Si V V Si V Si V V Si V V Si V Si V V Si V V Si V Si V V Si V V Si V Si V V Pd Pd Pd B Pd B Pd Pd B Pd B Pd Pd Pd Pd Pd Pd B Pd B Pd Pd B Pd B Pd Pd Pd Pd Pd Pd B Pd B Pd Pd B Pd B Pd Pd Pd Pd Pd Pd B Pd B Pd Pd B Pd B Pd Pd Pd Pd Pd Pd B Pd B Pd Pd B Pd B Pd Pd Pd Pd Pd Pd B Pd B Pd Pd B Pd B Pd Pd Pd Pd Pd Pd B Pd B Pd Pd B Pd B Pd Pd Pd Pd Pd Pd B Pd B Pd Pd B Pd B Pd Pd Pd", "substrate_atoms": 96, "positions_from_the_learned_potential_A": [[2.76, 0.45, 7.24], [5.54, 5.98, 7.53], [0.34, 0.37, 7.49], [4.3, 3.78, 7.36], [2.01, 2.71, 7.78], [0.74, 4.85, 7.82], [4.8, 1.42, 8.25], [2.98, 5.46, 8.73], [6.98, 2.08, 9.27], [5.78, 4.25, 9.44], [7.43, 6.64, 9.51], [3.57, 3.17, 9.55], [2.2, 1.07, 9.7], [4.93, 6.5, 9.96], [1.29, 3.93, 10.26], [4.99, 1.64, 10.94], [2.1, 6.05, 11.27], [4.07, 4.58, 11.54], [6.66, 5.93, 11.64], [2.75, 2.47, 11.65], [0.49, 1.37, 11.76], [6.25, 3.51, 11.98], [3.29, 0.12, 12.37], [1.42, 4.08, 12.99], [5.47, 0.7, 13.38], [4.21, 2.84, 13.62], [5.85, 5.24, 13.7], [1.96, 1.75, 13.73], [1.43, 6.6, 13.83], [3.39, 5.12, 14.07], [6.73, 2.55, 14.44], [3.43, 0.27, 15.07], [0.55, 4.68, 15.4], [2.49, 3.19, 15.7], [5.09, 4.49, 15.78], [1.19, 1.07, 15.85], [6.78, 6.95, 15.95], [4.66, 2.12, 16.16], [2.5, 5.7, 16.58], [6.89, 2.76, 17.03], [4.74, 6.38, 17.23], [2.63, 1.43, 17.94], [4.37, 3.83, 17.98], [0.32, 0.52, 18.03], [6.7, 5.17, 17.85], [1.87, 3.82, 18.25], [5.02, 1.19, 18.47], [3.47, 5.76, 19.12], [3.54, 7.42, 7.24], [6.33, 12.95, 7.53], [1.12, 7.34, 7.49], [5.09, 10.75, 7.36], [2.8, 9.67, 7.78], [1.53, 11.82, 7.82], [5.59, 8.39, 8.25], [3.76, 12.43, 8.73], [7.77, 9.05, 9.27], [6.57, 11.22, 9.44], [8.22, 13.6, 9.51], [4.36, 10.14, 9.55], [2.98, 8.03, 9.7], [5.71, 13.46, 9.96], [2.07, 10.9, 10.26], [5.78, 8.61, 10.94], [2.89, 13.02, 11.27], [4.86, 11.54, 11.54], [7.44, 12.9, 11.64], [3.53, 9.43, 11.65], [1.27, 8.34, 11.76], [7.04, 10.47, 11.98], [4.07, 7.09, 12.37], [2.2, 11.05, 12.99], [6.25, 7.67, 13.38], [5.0, 9.79, 13.62], [6.65, 12.2, 13.74], [2.73, 8.72, 13.72], [2.21, 13.56, 13.84], [4.2, 12.09, 14.09], [7.5, 9.51, 14.47], [4.21, 7.24, 15.0], [1.31, 11.61, 15.49], [3.31, 10.13, 15.67], [5.86, 11.44, 15.85], [1.97, 8.0, 15.85], [7.51, 13.92, 15.94], [5.45, 9.03, 16.16], [3.26, 12.71, 16.53], [7.63, 9.61, 17.12], [5.44, 13.21, 17.47], [3.46, 8.41, 17.72], [5.13, 10.66, 18.02], [1.22, 7.31, 18.16], [7.65, 12.26, 17.96], [2.59, 10.77, 18.02], [5.9, 8.09, 18.56], [3.4, 12.93, 19.07], [6.43, 7.24, 33.08], [4.01, 2.37, 32.82], [4.56, 5.25, 32.66], [7.41, 5.31, 32.44], [6.61, 3.28, 32.5], [1.44, 2.14, 32.29], [2.09, 4.13, 32.07], [1.83, 6.82, 31.73], [5.23, 2.04, 31.23], [4.32, 7.76, 31.25], [3.48, 5.66, 30.97], [6.43, 5.76, 30.71], [6.84, 8.63, 30.6], [4.4, 3.76, 30.28], [7.13, 3.1, 29.72], [1.97, 5.21, 29.44], [2.36, 8.15, 29.24], [5.39, 8.18, 29.12], [4.43, 6.16, 28.89], [6.43, 4.9, 28.8], [6.98, 6.98, 28.31], [2.56, 2.8, 28.13], [3.04, 4.85, 27.65], [5.08, 3.66, 27.6], [1.45, 8.59, 27.32], [4.44, 8.57, 27.28], [0.58, 4.54, 27.08], [2.38, 6.67, 26.77], [5.18, 5.99, 26.15], [6.98, 8.13, 25.84], [3.12, 4.09, 25.63], [6.11, 4.08, 25.59], [5.21, 2.04, 25.32], [4.52, 7.81, 25.27], [0.71, 2.9, 24.81], [7.54, 5.63, 24.6], [1.14, 7.71, 24.14], [3.01, 6.54, 24.09], [2.13, 4.47, 23.81], [5.2, 4.46, 23.62], [5.52, 7.27, 23.53], [3.16, 2.62, 23.15], [5.96, 1.85, 22.49], [0.67, 3.94, 22.23], [0.87, 6.93, 22.2], [4.08, 6.99, 21.89], [3.1, 5.07, 21.84], [5.51, 3.69, 21.62], [5.49, 5.61, 20.76], [5.56, 8.37, 21.07], [1.93, 3.59, 20.59], [3.94, 2.82, 20.37], [7.41, 7.68, 20.25], [2.57, 7.78, 20.27], [6.59, 3.11, 19.7], [1.06, 5.49, 19.92], [2.14, 0.28, 33.08], [1.29, 9.33, 32.82], [1.84, 12.21, 32.66], [4.69, 12.27, 32.44], [3.89, 10.24, 32.5], [5.73, 9.1, 32.29], [6.38, 11.09, 32.07], [6.12, 13.78, 31.73], [2.51, 9.0, 31.23], [7.03, 0.8, 31.25], [7.77, 12.62, 30.97], [3.71, 12.72, 30.71], [2.56, 1.67, 30.6], [1.68, 10.73, 30.28], [4.42, 10.06, 29.72], [6.26, 12.17, 29.44], [5.08, 1.19, 29.24], [1.11, 1.21, 29.12], [1.71, 13.13, 28.89], [3.71, 11.86, 28.8], [2.7, 0.01, 28.31], [6.85, 9.76, 28.13], [7.33, 11.82, 27.65], [2.36, 10.62, 27.6], [4.17, 1.62, 27.32], [7.16, 1.61, 27.28], [4.87, 11.5, 27.08], [6.67, 13.64, 26.77], [2.46, 12.96, 26.15], [2.69, 1.16, 25.84], [7.41, 11.06, 25.63], [3.39, 11.04, 25.59], [2.49, 9.01, 25.32], [0.23, 0.84, 25.27], [5.02, 9.86, 24.79], [4.9, 12.64, 24.48], [3.83, 0.8, 24.06], [7.42, 13.54, 24.08], [6.5, 11.4, 23.77], [2.47, 11.41, 23.79], [1.4, 0.54, 23.52], [7.48, 9.5, 23.14], [3.21, 8.86, 22.65], [5.09, 10.91, 22.25], [3.94, 0.13, 21.98], [8.52, 13.85, 22.22], [7.56, 11.91, 21.88], [2.06, 10.45, 21.81], [3.18, 12.64, 21.5], [1.63, 1.48, 20.82], [5.5, 10.36, 20.23], [7.53, 10.0, 19.83], [3.35, 0.62, 19.95], [6.46, 0.05, 20.2], [3.4, 10.26, 20.15], [5.81, 12.46, 19.83]], "relaxed_positions_A": [[2.76, 0.45, 7.24], [5.54, 5.98, 7.53], [0.34, 0.37, 7.49], [4.3, 3.78, 7.36], [2.01, 2.71, 7.78], [0.74, 4.85, 7.82], [4.8, 1.42, 8.25], [2.98, 5.46, 8.73], [6.98, 2.08, 9.27], [5.78, 4.25, 9.44], [7.43, 6.64, 9.51], [3.57, 3.17, 9.55], [2.2, 1.07, 9.7], [4.93, 6.5, 9.96], [1.29, 3.93, 10.26], [4.99, 1.64, 10.94], [2.1, 6.05, 11.27], [4.07, 4.58, 11.54], [6.66, 5.93, 11.64], [2.75, 2.47, 11.65], [0.49, 1.37, 11.76], [6.25, 3.51, 11.98], [3.29, 0.12, 12.37], [1.42, 4.08, 12.99], [5.47, 0.7, 13.38], [4.2, 2.85, 13.63], [5.85, 5.24, 13.75], [1.95, 1.77, 13.74], [1.41, 6.59, 13.84], [3.39, 5.12, 14.12], [6.71, 2.57, 14.48], [3.41, 0.29, 15.07], [0.5, 4.7, 15.51], [2.47, 3.22, 15.71], [5.04, 4.54, 15.93], [1.17, 1.08, 15.85], [6.71, 6.98, 15.95], [4.58, 2.16, 16.19], [2.46, 5.72, 16.68], [6.77, 2.7, 17.04], [4.67, 6.39, 17.43], [2.64, 1.48, 17.88], [4.29, 3.84, 18.18], [0.38, 0.49, 18.04], [6.68, 5.31, 18.11], [1.72, 3.75, 18.05], [5.16, 1.28, 18.48], [4.08, 6.88, 19.76], [3.54, 7.42, 7.24], [6.33, 12.95, 7.53], [1.12, 7.34, 7.49], [5.09, 10.75, 7.36], [2.8, 9.67, 7.78], [1.53, 11.82, 7.82], [5.59, 8.39, 8.25], [3.76, 12.43, 8.73], [7.77, 9.05, 9.27], [6.57, 11.22, 9.44], [8.22, 13.6, 9.51], [4.36, 10.14, 9.55], [2.98, 8.03, 9.7], [5.71, 13.46, 9.96], [2.07, 10.9, 10.26], [5.78, 8.61, 10.94], [2.89, 13.02, 11.27], [4.86, 11.54, 11.54], [7.44, 12.9, 11.64], [3.53, 9.43, 11.65], [1.27, 8.34, 11.76], [7.04, 10.47, 11.98], [4.07, 7.09, 12.37], [2.2, 11.05, 12.99], [6.25, 7.67, 13.38], [4.99, 9.8, 13.6], [6.63, 12.21, 13.71], [2.73, 8.7, 13.72], [2.21, 13.59, 13.82], [4.18, 12.09, 14.09], [7.51, 9.52, 14.46], [4.19, 7.24, 15.06], [1.31, 11.66, 15.43], [3.28, 10.14, 15.65], [5.86, 11.52, 15.86], [1.94, 7.99, 15.84], [7.51, 13.96, 15.94], [5.43, 9.09, 16.13], [3.26, 12.74, 16.53], [7.62, 9.68, 17.01], [5.43, 13.3, 17.52], [3.4, 8.45, 17.76], [5.12, 10.74, 17.99], [1.13, 7.35, 18.04], [7.66, 12.31, 17.87], [2.62, 10.79, 17.99], [5.88, 8.3, 18.56], [3.39, 12.84, 19.11], [6.78, 6.9, 33.1], [4.36, 2.03, 32.84], [4.91, 4.91, 32.67], [7.77, 4.97, 32.45], [6.96, 2.94, 32.52], [1.8, 1.8, 32.31], [2.44, 3.79, 32.09], [2.18, 6.48, 31.75], [5.58, 1.7, 31.25], [4.67, 7.43, 31.26], [3.84, 5.32, 30.99], [6.78, 5.42, 30.73], [7.2, 8.29, 30.61], [4.76, 3.43, 30.3], [7.49, 2.76, 29.74], [2.32, 4.87, 29.46], [2.71, 7.81, 29.25], [5.75, 7.84, 29.13], [4.78, 5.82, 28.9], [6.78, 4.56, 28.81], [7.34, 6.64, 28.33], [2.91, 2.46, 28.15], [3.39, 4.52, 27.66], [5.43, 3.32, 27.62], [1.8, 8.25, 27.34], [4.8, 8.23, 27.3], [0.94, 4.2, 27.1], [2.74, 6.33, 26.78], [5.54, 5.65, 26.17], [7.33, 7.79, 25.85], [3.48, 3.76, 25.65], [6.46, 3.74, 25.61], [5.56, 1.7, 25.33], [4.87, 7.47, 25.29], [1.06, 2.58, 24.78], [7.98, 5.29, 24.65], [1.5, 7.36, 24.13], [3.48, 6.22, 24.08], [2.53, 4.16, 23.74], [5.63, 4.16, 23.66], [6.01, 7.0, 23.57], [3.51, 2.3, 23.25], [6.34, 1.56, 22.59], [1.15, 3.6, 22.12], [1.4, 6.44, 22.28], [4.61, 6.6, 22.05], [3.62, 4.68, 21.81], [5.89, 3.37, 21.65], [6.1, 5.39, 21.04], [6.06, 8.13, 21.12], [2.4, 3.3, 20.36], [4.33, 2.34, 20.56], [7.13, 6.76, 19.82], [1.82, 8.0, 20.21], [6.85, 3.04, 19.68], [1.93, 5.3, 19.74], [2.49, -0.06, 33.1], [1.64, 9.0, 32.84], [2.19, 11.87, 32.67], [5.05, 11.93, 32.45], [4.24, 9.91, 32.52], [6.08, 8.76, 32.31], [6.73, 10.75, 32.09], [6.47, 13.44, 31.75], [2.86, 8.66, 31.25], [7.39, 0.46, 31.26], [8.13, 12.28, 30.99], [4.06, 12.38, 30.73], [2.91, 1.33, 30.61], [2.04, 10.39, 30.3], [4.77, 9.73, 29.74], [6.61, 11.83, 29.46], [5.43, 0.85, 29.25], [1.46, 0.87, 29.13], [2.06, 12.79, 28.9], [4.06, 11.53, 28.81], [3.05, -0.33, 28.33], [7.2, 9.42, 28.15], [7.68, 11.48, 27.66], [2.71, 10.28, 27.62], [4.52, 1.28, 27.34], [7.52, 1.27, 27.3], [5.23, 11.16, 27.1], [7.03, 13.3, 26.78], [2.82, 12.62, 26.17], [3.04, 0.82, 25.85], [7.76, 10.72, 25.65], [3.74, 10.7, 25.61], [2.84, 8.67, 25.33], [0.58, 0.5, 25.29], [5.35, 9.52, 24.77], [5.21, 12.27, 24.5], [4.19, 0.42, 24.12], [7.74, 13.2, 24.14], [6.77, 11.01, 23.77], [2.83, 11.02, 23.77], [1.7, 0.21, 23.51], [7.84, 9.16, 23.12], [3.53, 8.43, 22.44], [5.36, 10.59, 22.2], [4.18, -0.14, 22.12], [8.76, 13.54, 22.24], [7.82, 11.64, 21.94], [2.23, 10.05, 21.7], [3.4, 12.36, 21.48], [1.92, 1.22, 20.76], [5.72, 10.01, 20.12], [7.72, 10.31, 19.6], [3.47, 0.29, 19.54], [6.56, -0.07, 20.25], [3.62, 9.95, 20.08], [5.9, 12.31, 19.89]], "largest_force_eV_per_A": 0.029}, "notes_on_the_results": {"warnings": ["The joined cell has rearranged, moving an atom of V in V₅Si₃ by 1.8 Å and an atom of Pd in Pd₅B₂ by 2.1 Å, and another search could end elsewhere."]}, "run_times": ["structure search with the learned potential PET-MAD and D3 (208 atoms): 537 s on 16 vCPUs (AMD EPYC).", "r²SCAN+rVV10 relaxation of a slab in our DFT code, 7 runs (96 to 208 atoms): 93 to 1,263 s each on 16 vCPUs (AMD EPYC, Intel Xeon).", "r²SCAN+rVV10 single point of a slab in our DFT code, 7 runs (96 to 208 atoms): 91 to 767 s each on 16 vCPUs (AMD EPYC, Intel Xeon)."]}